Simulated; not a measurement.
{"formula": "Sr2Cu3SnGe4", "space_group": "P-4m2", "property": "electric field gradients and quadrupole couplings", "method": {"name": "r²SCAN", "program": "dft", "known_error": "In our tests on 74 crystals, 83 quadrupole couplings of various elements lay typically 10% from the measured ones, and within 25% four times in five, though small ones can be far off."}, "notes": ["The gradients are for atoms at rest. Vzz is the tensor's principal value of largest size. A coupling is the size of eQVzz/h, for the isotope's tabulated quadrupole moment Q (Stone, IAEA, INDC(NDS)-0833, 2021). A site's number counts its element's sites in the structure's order.", "Spin–orbit coupling is left out, which can move the gradients at and beside Sn. In our tests it moved some heavy elements' by next to nothing, and Bi's in Bi₂Se₃ by over half."], "caution": "Some of these results are doubtful; see the notes after them.", "values": {"sites": {"Sr": {"Vzz_1e21_V_per_m2": 2.54, "asymmetry": 0.77, "isotope": "87Sr", "quadrupole_coupling_size_MHz": 18.7, "highest_NQR_line_MHz": 2.97}, "Cu1": {"Vzz_1e21_V_per_m2": -2.59, "asymmetry": 0.0, "Vzz_axis": "along c", "isotope": "63Cu", "quadrupole_coupling_size_MHz": 13.8, "highest_NQR_line_MHz": 6.88}, "Cu2": {"Vzz_1e21_V_per_m2": -0.79, "asymmetry": 0.75, "Vzz_axis": "along c (towards a neighbouring Ge)", "isotope": "63Cu", "quadrupole_coupling_size_MHz": 4.2, "highest_NQR_line_MHz": 2.29}, "Sn": {"Vzz_1e21_V_per_m2": -8.52, "asymmetry": 0.0}, "Ge1": {"Vzz_1e21_V_per_m2": -12.3, "asymmetry": 0.0, "isotope": "73Ge", "quadrupole_coupling_size_MHz": 58.5, "highest_NQR_line_MHz": 9.75}, "Ge2": {"Vzz_1e21_V_per_m2": -14.4, "asymmetry": 0.0, "isotope": "73Ge", "quadrupole_coupling_size_MHz": 68.0, "highest_NQR_line_MHz": 11.3}, "Ge3": {"Vzz_1e21_V_per_m2": 7.66, "asymmetry": 0.48, "isotope": "73Ge", "quadrupole_coupling_size_MHz": 36.3, "highest_NQR_line_MHz": 5.93}}}, "structure": {"cell": {"a": 4.296, "c": 10.8}, "sites": [["Sr", "2g", 0, 0.5, 0.2646], ["Cu", "1a", 0, 0, 0], ["Cu", "2g", 0, 0.5, 0.6206], ["Sn", "1b", 0.5, 0.5, 0], ["Ge", "1c", 0.5, 0.5, 0.5], ["Ge", "1d", 0, 0, 0.5], ["Ge", "2g", 0, 0.5, 0.8473]], "relaxed_in": "r²SCAN", "starting_structure": "a calculated one from the Alexandria database"}, "ground_state": {"method": "r²SCAN", "program": "dft", "energy_above_hull_meV_per_atom": 67, "magnetic_order": "none"}, "notes_on_the_results": {"notes": ["At Cu2, a coarser mesh of k-points changes the gradient by 6%.", "By Löwdin's projections, Cu1's d orbitals hold 9.76 electrons, and dxy + dx²−y² − (dxz + dyz)/2 − dz² is +0.01, with z along the axis of Vzz; Cu2's d orbitals hold 9.69 electrons, and dxy + dx²−y² − (dxz + dyz)/2 − dz² is −0.02, with z along the axis of Vzz. These counts move charge from anions to cations, so they compare only between sites with like neighbours, and to about 0.03 electron. A positive imbalance makes Vzz more positive, but uneven p orbitals, which aren't counted, often outweigh it.", "At Sr, Sn, Ge1, Ge2 and Ge3, a coarser mesh of k-points may change the gradient by up to a quarter, or by 0.04 × 10²¹ V/m² where it is small."]}, "run_times": {"this_property": ["r²SCAN single point with electric field gradients, 2 runs (10 atoms): 16 s (968 k-points) and 29 s (1,960 k-points) on 16 vCPUs (AMD EPYC).", "r²SCAN single point (10 atoms, 432 k-points): 43 s on 4 vCPUs (AMD EPYC).", "Together these used 15 vCPU-minutes."]}}